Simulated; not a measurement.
{"formula": "Sr2FeAlO6", "space_group": "Fm-3m", "property": "magnetic moments under pressure", "method": {"name": "r²SCAN+U (U = 2.5 eV on Fe), from cells of slightly less and more volume with the shape and atoms relaxed, at 0 K", "program": "dft", "known_error": "In our tests of r²SCAN on three strongly magnetic metals, the net moment's fall with pressure was within 12% of the measured one in two of them, but three times too small in YFe₂, and in 29 crystals whose d ln m/d ln V was 1 or more, another meta-GGA found no magnetic order in half, and typically differed by a factor of two in the rest."}, "notes": ["The remaining notes are on the crystal's structure and ground state.", "r²SCAN+U can choose the wrong magnetic order, or give one to a crystal that really has none."], "caution": "The crystal's structure or ground state is in some doubt; see the notes after the results.", "structure": {"cell": {"a": 7.562}, "sites": [["Sr", "8c", 0.25, 0.25, 0.25], ["Fe", "4a", 0, 0, 0], ["Al", "4b", 0.5, 0.5, 0.5], ["O", "24e", 0.2474, 0, 0]], "relaxed_in": "r²SCAN+U (U = 2.5 eV on Fe)", "starting_structure": "a calculated one from the Alexandria database"}, "values": {"log_moment_slope_with_log_volume": 1.49, "hydrostatic_bulk_modulus_GPa": 159}, "ground_state": {"method": "r²SCAN+U", "program": "dft", "energy_above_hull_meV_per_atom": 59, "magnetic_order": "antiferromagnetic"}, "notes_on_the_results": {"notes": ["With 2% less and more volume (steps of 0.02 in ln V), and the shape and atoms relaxed, in the same magnetic order, the pressure changes by +3.46 and −2.91 GPa, which is a bulk modulus of 159 GPa.", "The integral of the spin density's size, which is 0.37 μB per atom, changes by −2.40% when squeezed and by +3.56% when stretched, so d ln m/d ln V is 1.49.", "The remaining notes are on the crystal's structure and ground state.", "The crystal comes out as a metal with its U, which suits insulators: a U favours moments, and an order of charges or orbitals that would open a gap can be missed."]}, "run_times": {"this_property": ["r²SCAN+U relaxation in a fixed cell, 5 runs (20 atoms, 392 k-points, spin-polarised): from 12 s (3 steps) to 43 s (4 steps) on 16 vCPUs, summing to 2.5 min."]}}